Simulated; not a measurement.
{"formula": "Sn3Ir2Se3", "space_group": "R-3", "property": "relaxed structure and formation energy", "method": {"name": "r²SCAN", "program": "our DFT code", "known_error": "On compounds other than oxides and halides in our tests, it missed measured formation enthalpies by 0.06 eV per atom and volumes by 1.6% on average. Its competing phases and elements may have used any of our builds. Put on one zero, their energies agreed within 0.13 meV per atom in nine of ten, but about one magnetic run in fifty ended in another state."}, "notes": ["A learned potential took the relaxation's first steps, and DFT finished it. No distortion of lower symmetry was looked for, except any that an order of spins or orbitals brings, so the crystal may be unstable against one.", "The values with spin–orbit coupling rest on a further run, with no atom moved. All the others leave it out. In our tests on six compounds, our DFT code and VASP differed by 0.01 eV per atom on average in the coupling's effect on the formation energy.", "The hull is built from a list of measured and predicted phases of these elements, in the same method. Most of those were relaxed by a learned potential and then loosely by DFT, which in a few left the potential's cell as it was.", "In our tests the cohesive energies of 22 transition metals missed by 0.4 eV per atom on average, and a compound carries its elements' errors in proportion.", "A label such as Sn1 counts that element's sites, in the structure's order.", "Our list of phases has no other structure of this formula, so none was compared."], "values": {"formation_energy_eV_per_atom": -0.529, "energy_above_hull_meV_per_atom": 0, "cohesive_energy_eV_per_atom": 4.48, "band_gap_eV": 0.73, "gap_is_direct": true, "least_direct_gap_eV": 0.73, "density_g_per_cm3": 8.85, "volume_Å3_per_atom": 22.94, "magnetic_order": "none", "formation_energy_with_spin_orbit_eV_per_atom": -0.518, "band_gap_with_spin_orbit_eV": 0.75, "least_direct_gap_with_spin_orbit_eV": 0.75, "dimensions_of_bonding": 3, "is_polar": false, "nearest_neighbours_Å": {"Ir–Se": 2.52, "Sn–Ir": 2.56}, "neighbours": {"Sn1": "2 Ir at 2.57 and 2.58 Å and 2 Se at 2.70 and 2.89 Å [2 more Se at 3.44 to 3.52 Å]", "Sn2": "2 Ir at 2.56 and 2.59 Å and 2 Se at 2.70 and 2.89 Å [2 more Se at 3.43 to 3.53 Å]", "Ir1": "3 Se at 2.54 Å and 3 Sn at 2.58 Å", "Ir2": "3 Se (1 at 2.52, 1 at 2.56 and 1 at 2.57 Å) and 3 Sn (1 at 2.56, 1 at 2.57 and 1 at 2.59 Å)", "Se1": "2 Ir at 2.54 and 2.56 Å and 2 Sn at 2.70 and 2.89 Å", "Se2": "2 Ir at 2.52 and 2.57 Å and 2 Sn at 2.70 and 2.89 Å"}, "shortest_distances_of_other_pairs_Å": {"Sn–Sn": 3.48}, "lowest_mixture_of_other_formulas": [{"formula": "SnIrSe", "space_group": "P2_1/c", "share_of_atoms": 0.75, "formation_energy_eV_per_atom": -0.459, "structure_is_from": "Alexandria"}, {"formula": "SnSe", "space_group": "Pnma", "share_of_atoms": 0.25, "formation_energy_eV_per_atom": -0.455, "structure_is_from": "the Materials Project"}], "energy_above_that_mixture_meV_per_atom": -71}, "measured": ["Measured: density 9.054 g/cm³ (rhombohedral, calculated from X-ray cell)."], "structure": {"cell": {"a": 12.75, "c": 15.641}, "sites": [["Sn", "18f", 0.0103, 0.1716, 0.3395], ["Sn", "18f", 0.0608, 0.6049, 0.6068], ["Ir", "6c", 0, 0, 0.2463], ["Ir", "18f", 0.0004, 0.5002, 0.7549], ["Se", "18f", 0.0173, 0.1813, 0.8344], ["Se", "18f", 0.0523, 0.601, 0.1005]], "relaxed_in": "r²SCAN", "before_relaxation": {"source": "a calculated one from the Materials Project", "space_group": "R-3", "cell": {"a": 12.76, "c": 15.652}, "sites": [["Sn", "18f", 0.0102, 0.1714, 0.3394], ["Sn", "18f", 0.0607, 0.6051, 0.6067], ["Ir", "6c", 0, 0, 0.2459], ["Ir", "18f", 0.0002, 0.5004, 0.7549], ["Se", "18f", 0.0174, 0.1815, 0.8345], ["Se", "18f", 0.0521, 0.6008, 0.1004]]}}, "notes_on_the_results": {"notes": ["Through its 3 Se, each Ir shares corners with 3 Ir (Ir–Se–Ir 120 to 121°). That count leaves out Sn.", "The formation energy is relative to grey Sn, fcc Ir and trigonal Se.", "The relaxed crystal is itself among the listed phases, one from the Materials Project, and the Materials Project or the COD lists a sample in its space group.", "No moments survive from a start with parallel spins.", "The band gap is direct, at Γ.", "At its size, the gap in r²SCAN is typically 20 to 40% too narrow, by our tests, and can be under half the real one."]}, "run_times": {"relaxation_and_ground_state": ["The learned potential PET-MAD, first guess at the structure, which DFT may not use (32 atoms): 10 s on 4 vCPUs (Intel Xeon).", "Our DFT code, r²SCAN single point, 4 runs (32 atoms): from 49 s (3×3×3 k-mesh) to 93 s (3×3×3 k-mesh, spin-polarised) on 4 vCPUs, summing to 4.8 min.", "Our DFT code, r²SCAN relaxation (32 atoms, 32 k-points, 4 steps): 14 s on 16 vCPUs (AMD EPYC).", "Our DFT code, r²SCAN single point with band energies (32 atoms, 32 k-points, bands at 55 k-points): 4 s on one H100 GPU.", "Our DFT code, r²SCAN single point with band energies (32 atoms, 32 k-points, bands at 3 k-points): 1.9 min on 4 vCPUs (AMD EPYC 7R43).", "Our DFT code, r²SCAN+SOC single point with band energies (32 atoms, 3×3×3 k-mesh, bands at 8 k-points): 49 s on 16 vCPUs (AMD EPYC).", "Together these used 44 vCPU-minutes and 4 s of an H100."]}}